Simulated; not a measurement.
{"formula": "KNbWO6", "space_group": "Ima2", "property": "electric field gradients and quadrupole couplings", "method": {"name": "r²SCAN", "program": "dft", "known_error": "In our tests on 74 crystals, 83 quadrupole couplings of various elements lay typically 10% from the measured ones, and within 25% four times in five, though small ones can be far off."}, "notes": ["The gradients are for atoms at rest. Vzz is the tensor's principal value of largest size. A coupling is the size of eQVzz/h, for the isotope's tabulated quadrupole moment Q (Stone, IAEA, INDC(NDS)-0833, 2021). A site's number counts its element's sites in the structure's order.", "Spin–orbit coupling is left out, which can move the gradients at and beside W. In our tests it moved some heavy elements' by next to nothing, and Bi's in Bi₂Se₃ by over half.", "We haven't compared a gradient at W with measurement, so the known error doesn't cover it.", "The remaining notes are on the crystal's structure and ground state.", "In a wide-gap oxide of Ti, V, Nb, Ta, Mo or W, the gap in r²SCAN is typically 0 to 15% below the measured edge of absorption, by our tests.", "With spin–orbit coupling a gap in r²SCAN is usually too narrow, so it needn't be nearer the real one than the gap without."], "caution": "The crystal's structure or ground state is in some doubt; see the notes after the results.", "structure": {"cell": {"a": 7.332, "b": 10.204, "c": 7.603}, "sites": [["K", "4b", 0.25, 0.1635, 0], ["Nb", "4a", 0, 0, 0.3838], ["W", "4b", 0.25, 0.7521, 0.6549], ["O", "4b", 0.25, 0.067, 0.3584], ["O", "4b", 0.25, 0.6815, 0.369], ["O", "8c", 0.0676, 0.6295, 0.6822], ["O", "8c", 0.0697, 0.63, 0.0498]], "relaxed_in": "r²SCAN", "starting_structure": "a calculated one from the Materials Project"}, "values": {"sites": {"K": {"Vzz_1e21_V_per_m2": 2.21, "asymmetry": 0.34, "isotope": "39K", "quadrupole_coupling_size_MHz": 3.23, "highest_NQR_line_MHz": 1.65}, "Nb": {"Vzz_1e21_V_per_m2": -4.74, "asymmetry": 0.75, "Vzz_axis": "at 78° to its shortest bond (to O)", "isotope": "93Nb", "quadrupole_coupling_size_MHz": 36.7, "highest_NQR_line_MHz": 5.83}, "W": {"Vzz_1e21_V_per_m2": 32.7, "asymmetry": 0.02}, "O1": {"Vzz_1e21_V_per_m2": -0.89, "asymmetry": 0.75, "isotope": "17O", "quadrupole_coupling_size_MHz": 0.548, "highest_NQR_line_MHz": 0.151}, "O2": {"Vzz_1e21_V_per_m2": 2.34, "asymmetry": 0.11, "isotope": "17O", "quadrupole_coupling_size_MHz": 1.45, "highest_NQR_line_MHz": 0.433}, "O3": {"Vzz_1e21_V_per_m2": 2.89, "asymmetry": 0.44, "isotope": "17O", "quadrupole_coupling_size_MHz": 1.79, "highest_NQR_line_MHz": 0.518}, "O4": {"Vzz_1e21_V_per_m2": 2.74, "asymmetry": 0.25, "isotope": "17O", "quadrupole_coupling_size_MHz": 1.69, "highest_NQR_line_MHz": 0.502}}}, "ground_state": {"method": "r²SCAN", "program": "dft", "energy_above_hull_meV_per_atom": 0, "magnetic_order": "none"}, "notes_on_the_results": {"notes": ["By Löwdin's projections, Nb's d orbitals hold 3.02 electrons, and dxy + dx²−y² − (dxz + dyz)/2 − dz² is −0.02, with z along the axis of Vzz. These counts move charge from anions to cations, so they compare only between sites with like neighbours, and to about 0.03 electron. A positive imbalance makes Vzz more positive, but uneven p orbitals, which aren't counted, often outweigh it.", "The remaining notes are on the crystal's structure and ground state.", "The crystal's relaxation moved far from the starting structure."]}, "run_times": {"this_property": ["r²SCAN single point with electric field gradients (18 atoms, 5×5×5 k-mesh): 29 s on 4 vCPUs (Intel Xeon).", "r²SCAN single point (18 atoms, 5×5×5 k-mesh): 74 s on 4 vCPUs (Intel Xeon).", "Together these used 6.9 vCPU-minutes."]}}